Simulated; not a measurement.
{"material": "amorphous Hf₄₄Al₂₉Si₁₇Zr₁₀ oxynitride with 19% N", "nominal_atomic_percent": {"Al": 10.76, "Hf": 16.33, "N": 11.95, "O": 50.93, "Si": 6.31, "Zr": 3.71}, "how_its_cells_were_made": "The learned potential PET-MAD-S 1.6 cooled 6 melts of about 99 atoms (starting temperature 4000 to 4500 K) at 89 to 99 K/ps, with its pressure corrected to DFT's, to 45% of their starting temperature, and then to 300 K in a few ps. VASP, in r²SCAN+rVV10 without spin, then relaxed each glass's atoms and volume at 0 K. Springs kept the hot anions from pairing. So fast a quench leaves more disorder than a real glass has, and the composition may really crystallise or unmix.", "cell": "Number 3 of 6. One cell's values scatter about the glass's.", "atoms_in_the_cell": {"Al": 10, "Hf": 16, "N": 12, "O": 51, "Si": 7, "Zr": 4}, "structure": {"method": "A learned potential's quench, last relaxed in r²SCAN+rVV10 by our DFT code.", "cubic_cell_side_angstrom": 10.988, "positions_angstrom": {"Al": [[4.17, 9.75, 8.33], [0.4, 1.08, 2.54], [4.45, 9.31, 0.33], [9.95, 7.24, 10.91], [5.82, 0.1, 2.1], [8.01, 10.96, 4.18], [7.01, 4.87, 6.66], [4.76, 6.5, 5.06], [3.29, 2.16, 1.36], [7.97, 5.47, 1.38]], "Hf": [[8.58, 4.26, 9.32], [8.12, 1.99, 1.17], [6.22, 7.68, 2.87], [2.5, 7.55, 10.14], [9.84, 5.33, 6.17], [0.4, 10.24, 4.88], [9.22, 9.99, 8.34], [3.2, 5.57, 2.26], [1.48, 10.64, 7.78], [1.06, 8.87, 1.74], [2.6, 5.62, 7.08], [1.28, 6.74, 4.5], [4.41, 1.71, 8.82], [8.92, 3.23, 4.02], [3.48, 4.33, 10.19], [3.32, 0.11, 4.11]], "N": [[4.77, 6.28, 3.19], [2.98, 6.89, 5.57], [5.22, 5.04, 6.22], [9.1, 5.6, 10.89], [8.37, 5.82, 7.71], [10.58, 3.56, 5.29], [4.91, 10.34, 9.9], [3.49, 2.26, 10.51], [5.13, 2.07, 6.57], [10.66, 10.47, 6.74], [8.48, 1.66, 5.21], [6.07, 7.79, 4.99]], "O": [[7.47, 3.42, 7.6], [5.17, 9.39, 7.02], [0.67, 7.72, 10.85], [7.17, 0.93, 2.89], [1.63, 4.15, 9.08], [9.84, 2.01, 2.47], [10.02, 8.19, 1.55], [4.05, 3.67, 8.24], [3.34, 0.33, 7.96], [0.4, 10.98, 1.06], [5.35, 5.14, 10.08], [0.47, 2.04, 10.29], [5.0, 10.17, 4.39], [9.39, 7.96, 9.38], [6.56, 0.67, 0.52], [1.65, 10.49, 3.06], [1.02, 1.75, 7.76], [7.99, 3.87, 2.22], [10.08, 6.57, 4.67], [7.57, 9.26, 3.34], [6.57, 6.55, 0.87], [8.84, 0.95, 7.86], [10.2, 3.44, 8.34], [8.07, 4.66, 5.22], [8.27, 8.56, 7.3], [1.96, 7.28, 2.58], [1.73, 2.24, 2.37], [0.45, 1.26, 4.53], [2.23, 10.36, 5.78], [6.38, 1.2, 8.89], [0.72, 5.96, 6.6], [2.53, 9.0, 8.59], [3.8, 3.84, 1.52], [6.77, 7.29, 9.25], [7.71, 10.06, 9.64], [4.19, 0.81, 2.21], [5.46, 9.37, 1.74], [2.7, 5.88, 0.33], [7.11, 10.5, 5.7], [0.36, 8.49, 3.91], [3.17, 6.27, 8.81], [0.04, 10.54, 9.44], [9.24, 0.87, 10.97], [9.65, 10.33, 3.83], [1.78, 4.93, 3.63], [8.05, 6.65, 2.78], [2.82, 3.84, 6.06], [4.6, 7.68, 10.61], [2.73, 9.12, 0.59], [7.7, 3.13, 10.61], [3.23, 1.94, 4.58]], "Si": [[5.84, 6.62, 10.41], [10.77, 0.61, 10.67], [4.43, 3.57, 6.58], [6.47, 10.97, 10.0], [5.88, 9.35, 5.58], [0.68, 2.89, 8.92], [8.15, 7.37, 8.4]], "Zr": [[10.15, 1.7, 6.5], [7.0, 1.49, 6.84], [1.64, 3.07, 4.44], [9.25, 8.15, 3.42]]}}, "density": {"method": "The volume that VASP's r²SCAN+rVV10 gave after the learned potential's quench.", "known_error": "It was 4% from the measured density (root mean square) in 45 oxide glasses and dense films.", "g_per_cm3": 5.85}, "thermal_conductivity": {"method": "Calculated by the harmonic theory of Allen and Feldman, in r²SCAN+rVV10 without spin, by our plane-wave PAW DFT code. That relaxed the cell's atoms again at its volume, to 0.003 eV/Å, and found its force constants by perturbation theory, at 500 eV and Γ. They were interpolated to 4×4×4 wavevectors, with the long-ranged forces of the Born charges. A mode's diffusivity sums its couplings to the others by the heat flux, and we gave that sum's delta function a Gaussian's standard deviation of 1.3 meV, which is four spacings of the lower half of the modes. The modes have Bose–Einstein statistics, and the structure is frozen at every temperature. Anharmonicity, the long free paths of sound waves, any electrons' heat and a film's interfaces are left out.", "known_error": "It usually reads low, and it failed its check on films. For about 55 bulk oxide glasses at room temperature, it gave a median 0.8 of the measured value, and 0.65 to 1.1 for eight in ten. About a quarter of those were measured as diffusivities, which we multiplied by our own heat capacities. For 19 oxide and nitride films the median was 0.8 too, but that range was 0.5 to 1.6, and it predicted the changes between one laboratory's films no better than assuming none. In–Zn and In–Ga–Zn oxides read 0.45 to 0.75, and no oxide of Hf or Zr could be checked. Other temperatures are nearly unchecked, and the cold values can be much lower still, as Si₃N₄'s was at 100 K.", "at_300_k_w_per_m_k": 0.698, "along_x_y_and_z_at_300_k_w_per_m_k": [0.698, 0.671, 0.726], "by_temperature_w_per_m_k": {"100 K": 0.329, "150 K": 0.461, "200 K": 0.563, "250 K": 0.64, "300 K": 0.698, "400 K": 0.775, "500 K": 0.819, "600 K": 0.847}}, "dielectric_response": {"method": "Perturbation theory in r²SCAN+rVV10 by our DFT code, on a shifted 2×2×2 mesh, with the ions' part from the harmonic modes at Γ. One soft mode can dominate that part in a cell.", "known_error": "These weren't themselves checked against measurements. In 356 oxide cells both constants were a median 2% above those of a method in VASP, whose static constant erred by about 25% against measured oxides. That one was 1.6 to 1.8 times too high for five of nine films with much La or Zr, and only 0.4 to 0.6 of the four highest measured constants, those of Nb₂O₅, SrTa₂O₆, LaLuO₃ and a bismuth borate.", "electronic_dielectric_constant": 3.77, "static_dielectric_constant": 11.5, "mean_born_charges_e": {"Al": 2.85, "Hf": 4.55, "N": -2.6, "O": -2.22, "Si": 3.44, "Zr": 4.7}}, "run_times": ["r²SCAN+rVV10 relaxation, perturbation theory with a field and Allen–Feldman sums in our DFT code (100 atoms): 758 s on 16 vCPUs (AMD EPYC)."]}